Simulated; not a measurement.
{"formula": "Ba2AgAu", "space_group": "P2_1/m", "property": "electric field gradients and quadrupole couplings", "method": {"name": "r²SCAN", "program": "dft", "known_error": "These runs use's own PAW data, which differ from the ground state's."}, "notes": ["The gradients are for atoms at rest. Vzz is the tensor's principal value of largest size. A coupling is the size of eQVzz/h, for the isotope's tabulated quadrupole moment Q (Stone, IAEA, INDC(NDS)-0833, 2021). A site's number counts its element's sites in the structure's order.", "Spin–orbit coupling is left out, which can move the gradients at and beside Au. In our tests it moved some heavy elements' by next to nothing, and Bi's in Bi₂Se₃ by over half."], "caution": "Some of these results are doubtful; see the notes after them.", "structure": {"cell": {"a": 6.519, "b": 4.99, "c": 8.557, "beta": 90.43}, "sites": [["Ba", "2e", 0.1295, 0.25, 0.1927], ["Ba", "2e", 0.358, 0.25, 0.6746], ["Ag", "2e", 0.6116, 0.25, 0.0318], ["Au", "2e", 0.8581, 0.25, 0.54]], "relaxed_in": "r²SCAN", "starting_structure": "a calculated one from the Open Quantum Materials Database"}, "values": {"sites": {"Ba1": {"Vzz_1e21_V_per_m2": 5.53, "asymmetry": 0.84, "isotope": "137Ba", "quadrupole_coupling_size_MHz": 31.5, "highest_NQR_line_MHz": 17.5}, "Ba2": {"Vzz_1e21_V_per_m2": 5.94, "asymmetry": 0.89, "isotope": "137Ba", "quadrupole_coupling_size_MHz": 33.9, "highest_NQR_line_MHz": 19.0}, "Ag": {"Vzz_1e21_V_per_m2": -5.86, "asymmetry": 0.96}, "Au": {"Vzz_1e21_V_per_m2": 10.3, "asymmetry": 0.21, "Vzz_axis": "at 90° to its shortest bond (to Au)", "isotope": "197Au", "quadrupole_coupling_size_MHz": 136, "highest_NQR_line_MHz": 68.7}}}, "ground_state": {"method": "r²SCAN", "program": "dft", "energy_above_hull_meV_per_atom": 0, "magnetic_order": "none"}, "notes_on_the_results": {"notes": ["By Löwdin's projections in the DFT code, Au's d orbitals hold 9.71 electrons, and dxy + dx²−y² − (dxz + dyz)/2 − dz² is 0.00, with z along the axis of Vzz. These counts move charge from anions to cations, so they compare only between sites with like neighbours, and to about 0.03 electron. A positive imbalance makes Vzz more positive, but uneven p orbitals, which aren't counted, often outweigh it.", "The gradient at Au is less sure than the known error says. Those of linear gold(I) were 11 to 38% too small, and those of square-planar gold(III) up to 1.9 mm/s off, most of all where the measured one is near zero.", "At Ba1, Ba2 and Ag, a coarser mesh of k-points may change the gradient by up to a quarter, or by 0.04 × 10²¹ V/m² where it is small.", "Where the asymmetry is near 1, Vzz's sign and axis say little."]}, "run_times": {"this_property": ["r²SCAN single point with electric field gradients (8 atoms, 1,386 k-points): 44 s on 16 vCPUs (Intel Xeon).", "r²SCAN single point with electric field gradients on a coarser k-mesh as a check (8 atoms, 630 k-points): 1.8 min on 4 vCPUs (Intel Xeon).", "r²SCAN single point (8 atoms, 300 k-points): 19 s on 16 vCPUs (AMD EPYC).", "Together these used 24 vCPU-minutes."]}}